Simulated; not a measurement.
{"material": "amorphous Ga₇₁Mg₂₉ oxide", "family": "amorphous oxide semiconductors", "design": {"base": "Ga", "second": "Mg", "second_percent": 29, "third": null, "third_percent": 0, "fourth": null, "fourth_percent": 0}, "nominal_atomic_percent": {"Ga": 30.15, "Mg": 12.31, "O": 57.54}, "method": "The learned potential PET-MAD-S 1.6 cooled 6 melts of about 99 atoms (starting temperature 2800 to 3200 K) at 62 to 71 K/ps, with its pressure corrected to DFT's, to 45% of their starting temperature, and then to 300 K in a few ps. r²SCAN+rVV10 then relaxed each glass's atoms and volume at 0 K. Springs kept the hot anions from pairing. So fast a quench leaves more disorder than a real glass has, and the composition may really crystallise or unmix. VASP then calculated the cells in r²SCAN+rVV10 at one k-point, without spin. A cell counts as relaxed if no force is over 0.15 eV/Å. A learned potential proposes how the ions follow a strain or a field, and directions in which it slides are pinned. That can leave one cell's modulus a fifth too high. The moduli are Voigt's averages, an upper bound. Neighbours are counted within 1.32 times the cation's usual distance to its three nearest anions, and their means are over the cations. The mean bond length averages each kind of bond's median. The formation energy is from the elements' crystals and molecules, whose runs had their own cutoff and k-meshes, with no correction. The electrons' responses are plain r²SCAN's. The spectrum is of independent electrons on a finer mesh, with the empty bands raised by HSE06's shift. Tauc's line is fitted where α is 30,000 to 200,000 per cm, and no gap is given where it ends well below the cells' lowest transitions. The index is at 633 nm, from ε∞ in a finite field, with that spectrum's dispersion.", "check_against_measurements": {"summary": "Against measurements on dense films and bulk glasses of oxides and oxynitrides, this method's mean error, and its root-mean-square error in a change, were: density 1% low and 5% (45 cases); Young's modulus 18% low and 21% (29 cases); index 1% high and 3% (34 cases); dielectric constant κ 3% low and 37% (76 cases); Tauc gap 13% low and 23% (31 cases, and 1 with no value). Over amorphous materials of all sorts, they were 1% high and 2% for 50 bond lengths, and 1% high and 13% for 53 coordination numbers. No formation energy or thermal conductivity was compared.", "properties": {"density": {"bar": "met", "least_change_taken_as_resolved": "12%"}, "Young's modulus": {"bar": "missed, with an error in a change of 21% (23% among films), against a bar of 11% and 64% for predicting no change", "least_change_taken_as_resolved": "26%"}, "refractive index": {"bar": "missed, with an error in a change of 4.1% among films, against a bar of 3.5% and 19% for predicting no change", "least_change_taken_as_resolved": "7%"}, "dielectric constant κ": {"bar": "missed, with an error in a change of 37% (45% among films), against a bar of 15% and 90% for predicting no change", "least_change_taken_as_resolved": "57%"}, "mean bond length": {"bar": "missed, with an error in a change of 2.7% among films, against a bar of 2% and 22% for predicting no change", "least_change_taken_as_resolved": "4%"}, "mean coordination number": {"bar": "missed, with an error in a change of 13% (15% among films), against a bar of 10% and 69% for predicting no change", "least_change_taken_as_resolved": "17%"}}}, "density_g_per_cm3": {"mean": 4.686, "standard_error": 0.073, "cells": 6}, "youngs_modulus_gpa": {"mean": 121.413, "standard_error": 10.772, "cells": 4}, "refractive_index": {"mean": 1.822, "standard_error": 0.004, "cells": 4}, "static_dielectric_constant": {"mean": 11.033, "standard_error": 0.306, "cells": 4}, "mean_coordination": {"mean": 4.605, "standard_error": 0.1, "cells": 6}, "mean_bond_length_angstrom": {"mean": 1.929, "standard_error": 0.007, "cells": 6}, "formation_energy_ev_per_atom": {"mean": -2.244, "standard_error": 0.008, "cells": 6}, "reuss_lower_bound_on_youngs_modulus_gpa": 109.845, "neighbours": {"Ga": {"O": {"number": 4.439, "median_distance_angstrom": 1.88}}, "Mg": {"O": {"number": 5.014, "median_distance_angstrom": 2.035}}, "O": {"Ga": {"number": 2.329, "median_distance_angstrom": 1.88}, "Mg": {"number": 1.067, "median_distance_angstrom": 2.035}}}, "notes_on_the_results": {"remarks": ["Cell 3 gave no elastic constants. They came out unstable, which this method's noise can cause.", "Cell 4 gave no elastic constants. They came out unstable, which this method's noise can cause.", "HSE06's highest filled and lowest empty levels at Γ, which may be a defect's, lie 3.70, 3.80, 3.69, 3.34 eV apart in the cells. It puts the six levels on each side of the gap 1.23 eV further apart, on average, than r²SCAN does.", "No Tauc gap is given, since the fitted line ends below the cells' lowest transitions.", "The cells' own indices are 1.832, 1.817, 1.825, 1.813, and those cells' mean density is 4.579 g/cm³."]}, "run_times": ["melt and quench on the learned potential PET-MAD-S 1.6 (with VASP's single points, to correct its pressure), 6 runs (99 to 101 atoms): 2,053 to 3,071 s each on 16 vCPUs (AMD EPYC).", "r²SCAN+rVV10 relaxation in VASP, 6 runs (99 to 101 atoms): 774 to 1,893 s each on 16 vCPUs (AMD EPYC, Intel Xeon).", "r²SCAN response to a field in VASP, 4 runs (99 to 101 atoms): 1,358 to 2,921 s each on 16 vCPUs (AMD EPYC).", "r²SCAN+rVV10 force constants in VASP, 4 runs (99 to 101 atoms): 1,161 to 1,459 s each on 16 vCPUs (AMD EPYC, Intel Xeon).", "r²SCAN+rVV10 elastic constants in VASP, 4 runs (99 atoms): 1,314 to 2,217 s each on 16 vCPUs (AMD EPYC, Intel Xeon).", "HSE06 levels in VASP, 4 runs (99 to 101 atoms): 199 to 333 s each on 16 vCPUs (AMD EPYC, Intel Xeon).", "r²SCAN optical spectrum in VASP, 4 runs (99 to 101 atoms): 1,057 to 3,218 s each on 16 vCPUs (AMD EPYC, Intel Xeon).", "r²SCAN+rVV10 elastic constants in VASP, with no result, 2 runs: 2,249 to 2,428 s each on 16 vCPUs (AMD EPYC)."]}